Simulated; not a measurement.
{"formula": "La3Cu3Sb4", "space_group": "I-43d", "property": "Seebeck coefficient against doping and temperature", "of": {"carriers": "holes"}, "method": {"name": "Boltzmann equation at a constant relaxation time, on r²SCAN's bands with spin–orbit coupling", "program": "The DFT code and BoltzTraP2 26.3.1", "known_error": "In our tests on 18 doped crystals with gaps under 1 eV in r²SCAN, it missed 76 measured coefficients by 24 μV/K in the median, and nine in ten by under 100."}, "notes": ["BoltzTraP2 interpolated the bands from 43 k-points that symmetry leaves distinct, and misses further points near the edges by about 2 meV.", "The undoped values hang on the gap, and the coefficient above all on the assumption that electrons and holes have the same relaxation time. At 300 K they hold only for a perfect crystal, since a real one's defects can outnumber so few carriers.", "Each mass is that of one parabolic band with as many holes and the same conductivity or Seebeck coefficient. Those are of the holes alone, and count the undoped crystal's own among them.", "While one sign of carrier conducts, the coefficient depends on how the relaxation time changes with energy, and not on its length. The second set of values has scattering in proportion to the density of states, which in doped crystals missed measurements by more, nearly always falling short, and sometimes had the wrong sign.", "The highest power factor is sought among the dopings of 10¹⁷ to 10²¹ per cm³ that give the coefficient the carriers' own sign, and leave the Fermi level within 0.5 eV of the gap.", "Doping only moves the Fermi level in the static crystal's bands, which is crude at 10²¹ per cm³. Phonon drag and polarons are left out, and whether the crystal can be so doped or so heated isn't calculated."], "caution": "Some of these results are doubtful; see the notes after them.", "values": {"net_doping_per_cm3": [1e+18, 1e+19, 1e+20, 1e+21], "seebeck_coefficient_microvolt_per_K": {"300 K": [540, 352, 166, 46], "600 K": [-91, 269, 243, 86], "900 K": [-91, -17, 247, 113]}, "seebeck_coefficient_with_scattering_by_density_of_states_microvolt_per_K": {"300 K": [440, 313, 139, 25], "600 K": [-281, -91, 195, 48], "900 K": [-196, -190, 75, 66]}, "conductivity_over_relaxation_time_1e18_per_ohm_m_s": {"300 K": [0.036, 0.35, 3.2, 26], "600 K": [0.31, 0.39, 2.9, 25], "900 K": [1.5, 1.4, 2.9, 23]}, "undoped_seebeck_coefficient_microvolt_per_K": {"300 K": -248, "600 K": -143, "900 K": -98}, "undoped_seebeck_coefficient_with_scattering_by_density_of_states_microvolt_per_K": {"300 K": -525, "600 K": -283, "900 K": -196}, "undoped_conductivity_over_relaxation_time_1e18_per_ohm_m_s": {"300 K": 0.0064, "600 K": 0.33, "900 K": 1.5}, "undoped_carriers_of_each_sign_per_cm3": {"300 K": 4.8e+16, "600 K": 2.9e+18, "900 K": 1.5e+19}, "fermi_level_below_the_valence_band_top_eV": {"300 K": [-0.11, -0.05, 0.03, 0.21], "600 K": [-0.2, -0.14, -0.02, 0.2], "900 K": [-0.23, -0.21, -0.08, 0.17]}, "conductivity_mass_in_electron_masses": {"300 K": [0.8, 0.81, 0.88, 1.1], "600 K": [0.94, 0.94, 0.97, 1.1], "900 K": [1.0, 1.0, 1.1, 1.2]}, "seebeck_mass_in_electron_masses": {"300 K": [1.5, 1.5, 1.5, 1.6], "600 K": [1.5, 1.5, 1.5, 1.5], "900 K": [1.5, 1.5, 1.5, 1.4]}, "highest_power_factor_over_relaxation_time_1e10_W_per_m_K2_s": {"300 K": 8.8, "600 K": 21, "900 K": 33}, "doping_at_that_power_factor_per_cm3": {"300 K": 1e+20, "600 K": 4e+20, "900 K": 5e+20}, "seebeck_coefficient_at_that_power_factor_microvolt_per_K": {"300 K": 160, "600 K": 148, "900 K": 156}, "gap_of_these_bands_eV": 0.32}, "structure": {"cell": {"a": 9.888}, "sites": [["La", "12a", 0.375, 0, 0.25], ["Cu", "12b", 0.875, 0, 0.25], ["Sb", "16c", 0.0779, 0.0779, 0.0779]], "relaxed_in": "r²SCAN", "starting_structure": "a calculated one from the Materials Project"}, "ground_state": {"method": "r²SCAN", "program": "dft", "energy_above_hull_meV_per_atom": 0, "magnetic_order": "none"}, "notes_on_the_results": {"notes": ["The undoped crystal's own electrons and holes change the coefficient by 10 μV/K or more up to 10¹⁹ per cm³ at 600 K and up to 10²⁰ at 900 K, and the second set's often at heavier doping and lower temperature too. Those values, of which some even have their sign reversed, hang on the gap, and on giving electrons and holes the same relaxation time. r²SCAN usually makes a gap too narrow. HSE06 gives these bands a gap of 0.40 eV.", "The bands have a gap of 0.32 eV, against a gap of 0.42 eV without spin–orbit coupling. r²SCAN puts empty f bands too low and filled ones too high, so these results would be unreliable if the narrow f bands of La lay near a band edge, which this calculation doesn't tell.", "Within 0.3 eV of their top, the valence bands have maxima at a point near k = (0.2, 0, 0) (6 valleys) and at Γ (one valley, 0.03 eV lower). Here k is in the reciprocal axes of the conventional cell. Valleys with a barrier of under 15 meV between them count as one.", "The remaining notes are on the crystal's structure and ground state.", "The ground state's band edges weren't searched for again with spin–orbit coupling, so its gap with that may be too wide.", "In r²SCAN, a gap as narrow as this crystal's is often half the real one, or less."]}, "run_times": {"this_property": ["r²SCAN+SOC single point with band energies, 3 runs (20 atoms, 4×4×4 k-mesh): from 50 s (bands at 10 k-points) to 1.9 min (bands at 41 k-points) on 16 vCPUs (AMD EPYC), summing to 3.6 min.", "BoltzTraP2, band interpolation and Boltzmann transport (20 atoms, 30 bands, 43 irreducible k-points): 5 s on 4 vCPUs (Intel Xeon).", "BoltzTraP2, band interpolation and search for valleys (20 atoms, 30 bands, 43 irreducible k-points): 2 s on 4 vCPUs (Intel Xeon).", "Together these used 59 vCPU-minutes."]}}